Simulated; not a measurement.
{"material": "amorphous SiO₂/largely crystalline HfO₂ with an oxide layer of 50% Ra and 50% Zr", "family": "dipole layers between amorphous silica and largely crystalline hafnia", "design": {"dopant": "Zr", "codopant": "Ra", "share": 50}, "added_cations_1e14_per_cm2": {"Ra": 3.63, "Zr": 3.63}, "method": "Learned potentials made this structure. NEP89 quenched the two films, and PET-MAD relaxed them, and then, with every mass set to 25 u, melted the middle of the stack at 5000 K, held it at 3200 K for 4.5 ps, cooled it to 1400 K in 9 ps and then to 100 K, and relaxed it. r²SCAN at 500 eV (PAW, Γ point, dipole correction) then relaxed it for up to 12 steps, towards 0.12 eV/Å. Atoms tagged 0 stayed where the potentials put them, and those tagged 2 moved as one body. The undoped stacks' and crystalline oxides' values were calculated beforehand in the DFT code, with the same PAW files. A threshold shift is the vacuum step of a blank, which is the same stack with a layer of HfO₂, less this stack's.", "check_against_measurements": "This method missed its check: for six elements, differences between mean shifts were 0.32 V off, where 0.25 was allowed and predicting no change gives 0.44. That supports a large change's direction, and not its size. The other quantities are unchecked. No measured shift was compared for Ra. No measured shift was compared for Zr.", "limits": "There is no silicon channel, gate metal or fixed charge, and the layer was put at the interface by hand. The potentials have no explicit long-range electrostatics. PET-MAD's energies favour large dipoles more than r²SCAN's do, so it probably exaggerates differences between layers. The slab's free faces can set its gap. The melt's height is fixed by an assumed volume for each oxide, which the added thickness mostly repeats.", "note": "This is one small glass. Its step scatters from glass to glass by 0.6 to 1.2 V, depending on the layer, so only the mean of many is a prediction. A state's shares are as the DFT code divides it among the atoms, and another division would give other shares.", "zero_of_the_shifts": "The blank only adds HfO₂ to HfO₂, which should shift nothing, yet its vacuum step lies 0.26 ± 0.05 V from that of the stack with no layer, for an unknown cause. So the zero of these shifts is unsure by about that much, and those from the blank were mostly more negative than the measured ones.", "threshold_shift_of_all_cells_V": {"mean": -0.737, "standard_error": 0.071, "cells": 128, "mean_from_the_stack_with_no_layer": -0.472}, "r2SCAN": {"vacuum_step_hafnia_less_silica_eV": -1.093, "slab_gap_eV": 4.258, "highest_filled_state_shares": {"O": 0.96, "Si": 0.0, "Hf": 0.03, "Ra": 0.0, "Zr": 0.0}, "lowest_empty_state_shares": {"O": 0.4, "Si": 0.0, "Hf": 0.59, "Ra": 0.01, "Zr": 0.01}, "threshold_shift_V": -0.302, "largest_force_left_eV_per_angstrom": 0.58, "dopants": {"Ra": {"effective_coordination_number": 6.9, "oxygen_bond_angstrom": 2.834, "share_of_its_oxygens_on_Si": 0.34, "share_of_its_oxygens_on_Hf": 0.69}, "Zr": {"effective_coordination_number": 4.53, "oxygen_bond_angstrom": 2.043, "share_of_its_oxygens_on_Si": 0.33, "share_of_its_oxygens_on_Hf": 0.56}}, "Si_O_Si_bridges": 43, "oxygens_on_one_Si": 10, "O_O_bonds": 0}, "structure_from_the_learned_potentials": {"cell_angstrom": [10.5, 10.5, 30.0], "elements": "O O Si O Si O O O O O Si Si O O O O O O O Si O O Si O O O O O Si O O O O Si O Si O Si O O Si O O O Si O O O Si O Si Si Si Si Si O O O O O O O O O Si Si Si Si O Si O Si O O O Hf O O O O O O O Hf Hf O O O O O Hf Hf O O O O O O Hf Hf O O Hf O Hf O O Hf Hf O Hf Hf O O Hf O Hf O O Hf O O O O O O Hf O Hf O O Hf O O O Hf O Hf Hf O O Hf Hf O Ra O Zr O O O O O O O Zr Zr Ra Zr O Ra O Ra O O", "tags": "11101100100001111100010011001010101110101001101101000000001100000111111121221212111222211121221111211111122112211222122221212222112211121122211211111111111111111111", "positions_angstrom": [[1.875, 3.903, 11.896], [10.388, 4.652, 9.909], [1.316, 0.639, 9.526], [2.556, 7.418, 8.908], [1.573, 2.958, 13.142], [10.411, 9.336, 13.28], [2.048, 0.667, 8.081], [3.734, 3.728, 6.148], [1.267, 9.59, 10.037], [0.396, 8.59, 7.864], [4.088, 7.032, 8.558], [5.14, 9.681, 7.029], [4.251, 5.845, 7.47], [2.632, 9.494, 12.911], [4.388, 0.112, 11.47], [8.469, 1.364, 13.727], [0.171, 7.292, 10.017], [10.203, 6.255, 12.348], [7.866, 5.01, 7.759], [4.957, 4.532, 6.832], [5.914, 10.472, 8.23], [10.404, 1.419, 9.299], [1.022, 4.642, 8.722], [4.654, 8.32, 7.768], [8.294, 10.451, 9.38], [6.42, 9.139, 10.527], [7.579, 8.41, 8.059], [7.849, 2.363, 8.498], [8.942, 2.39, 12.579], [9.134, 9.117, 5.987], [8.26, 3.937, 12.53], [1.551, 3.405, 7.81], [6.902, 4.033, 10.179], [1.189, 8.236, 9.212], [2.589, 1.633, 13.236], [10.002, 6.053, 10.762], [4.723, 7.849, 12.018], [7.139, 3.821, 8.578], [2.165, 6.641, 11.888], [9.204, 5.132, 5.616], [2.552, 5.206, 11.261], [6.347, 9.361, 5.954], [3.873, 10.435, 6.356], [2.34, 5.025, 9.648], [5.445, 9.408, 11.783], [7.524, 7.031, 5.872], [6.449, 5.843, 12.114], [2.119, 1.159, 10.845], [2.306, 0.413, 6.498], [4.133, 5.125, 11.63], [7.704, 5.474, 6.21], [7.001, 9.549, 9.054], [0.225, 5.644, 6.003], [2.143, 3.384, 6.268], [7.676, 8.526, 6.434], [5.615, 3.677, 8.049], [6.231, 4.824, 5.804], [2.024, 1.841, 5.764], [5.08, 6.682, 9.788], [8.602, 1.896, 11.083], [0.423, 7.21, 5.547], [0.58, 5.734, 7.597], [1.295, 9.807, 5.832], [1.266, 4.502, 5.439], [0.193, 8.676, 6.272], [5.093, 6.377, 11.37], [7.546, 4.878, 11.366], [8.79, 1.462, 9.536], [8.402, 6.016, 10.621], [9.753, 2.738, 17.015], [5.86, 9.539, 13.335], [2.883, 0.413, 12.115], [9.142, 6.9, 22.727], [5.763, 1.828, 18.215], [7.392, 9.653, 24.5], [5.645, 8.364, 24.12], [2.23, 1.801, 19.44], [2.147, 4.38, 22.537], [7.082, 3.138, 20.133], [3.896, 1.97, 24.559], [7.586, 8.362, 19.997], [0.366, 3.115, 21.019], [8.295, 4.808, 18.542], [9.149, 3.122, 24.125], [0.394, 0.536, 23.026], [5.65, 4.372, 22.54], [0.398, 1.97, 24.554], [4.093, 7.578, 17.634], [8.981, 10.189, 18.276], [1.156, 7.164, 17.405], [9.143, 8.365, 24.119], [8.963, 9.836, 20.237], [3.89, 9.655, 24.494], [7.394, 7.213, 24.547], [6.255, 4.61, 16.143], [2.56, 7.431, 14.829], [4.011, 5.801, 20.956], [3.958, 9.71, 15.624], [7.394, 5.781, 23.02], [9.844, 8.715, 17.239], [7.343, 0.49, 20.82], [4.382, 3.049, 20.559], [5.696, 1.568, 20.198], [2.645, 10.073, 18.169], [2.169, 10.361, 20.12], [3.891, 7.215, 24.546], [3.894, 4.41, 24.492], [5.574, 4.705, 20.471], [2.595, 8.688, 16.763], [0.39, 9.656, 24.491], [3.893, 5.784, 23.02], [4.214, 8.442, 14.123], [7.303, 5.77, 20.858], [7.398, 1.968, 24.561], [3.895, 0.536, 23.032], [0.396, 4.411, 24.488], [4.776, 5.926, 16.704], [5.648, 9.623, 22.542], [2.145, 6.903, 22.722], [5.649, 3.119, 24.127], [2.147, 1.651, 22.738], [8.439, 7.286, 17.374], [5.644, 6.897, 22.73], [8.718, 9.455, 15.62], [2.142, 9.626, 22.536], [9.147, 4.376, 22.537], [2.147, 3.122, 24.123], [5.647, 1.648, 22.745], [6.886, 3.616, 17.731], [0.056, 2.383, 12.917], [9.145, 1.651, 22.741], [7.396, 0.534, 23.033], [10.136, 5.719, 20.275], [0.099, 6.678, 14.837], [5.371, 7.141, 15.131], [2.143, 8.367, 24.116], [3.143, 4.94, 16.461], [9.224, 3.769, 20.229], [0.393, 5.786, 23.015], [7.399, 4.409, 24.495], [9.138, 9.626, 22.54], [8.497, 6.706, 19.346], [1.278, 6.741, 19.38], [0.395, 7.215, 24.542], [7.967, 6.214, 14.708], [2.041, 4.905, 19.202], [0.995, 7.656, 13.256], [0.065, 1.621, 16.135], [0.297, 0.13, 20.819], [5.469, 5.085, 18.507], [8.185, 2.648, 16.565], [4.08, 0.314, 20.82], [0.82, 9.512, 16.046], [10.47, 4.193, 16.653], [1.275, 5.391, 15.787], [2.23, 3.467, 20.514], [6.5, 10.174, 16.626], [9.926, 0.156, 14.645], [9.784, 2.627, 18.642], [2.693, 2.083, 16.864], [10.101, 8.108, 19.338], [4.972, 8.203, 20.287], [1.678, 3.844, 14.484], [2.276, 8.26, 20.067]]}, "structure_after_r2SCAN": {"cell_angstrom": [10.5, 10.5, 30.0], "elements": "O O Si O Si O O O O O Si Si O O O O O O O Si O O Si O O O O O Si O O O O Si O Si O Si O O Si O O O Si O O O Si O Si Si Si Si Si O O O O O O O O O Si Si Si Si O Si O Si O O O Hf O O O O O O O Hf Hf O O O O O Hf Hf O O O O O O Hf Hf O O Hf O Hf O O Hf Hf O Hf Hf O O Hf O Hf O O Hf O O O O O O Hf O Hf O O Hf O O O Hf O Hf Hf O O Hf Hf O Ra O Zr O O O O O O O Zr Zr Ra Zr O Ra O Ra O O", "tags": "11101100100001111100010011001010101110101001101101000000001100000111111121221212111222211121221111211111122112211222122221212222112211121122211211111111111111111111", "positions_angstrom": [[1.764, 4.008, 11.961], [10.337, 4.634, 9.851], [1.279, 0.651, 9.496], [2.556, 7.418, 8.908], [1.396, 3.031, 13.167], [10.272, 9.174, 13.005], [2.048, 0.667, 8.081], [3.734, 3.728, 6.148], [1.289, 9.606, 10.012], [0.396, 8.59, 7.864], [4.088, 7.032, 8.558], [5.14, 9.681, 7.029], [4.251, 5.845, 7.47], [2.583, 9.699, 12.813], [4.295, 0.252, 11.289], [8.242, 1.38, 13.577], [0.158, 7.281, 9.996], [10.116, 6.116, 12.294], [7.866, 5.01, 7.759], [4.957, 4.532, 6.832], [5.914, 10.472, 8.23], [10.37, 1.404, 9.221], [1.022, 4.642, 8.722], [4.654, 8.32, 7.768], [8.297, 10.436, 9.378], [6.369, 9.183, 10.506], [7.579, 8.41, 8.059], [7.849, 2.363, 8.498], [8.821, 2.438, 12.512], [9.134, 9.117, 5.987], [8.163, 3.983, 12.489], [1.551, 3.405, 7.81], [6.86, 4.064, 10.16], [1.189, 8.236, 9.212], [2.52, 1.782, 13.18], [9.947, 6.035, 10.698], [4.649, 7.971, 11.956], [7.139, 3.821, 8.578], [2.086, 6.711, 11.864], [9.204, 5.132, 5.616], [2.492, 5.26, 11.297], [6.347, 9.361, 5.954], [3.873, 10.435, 6.356], [2.31, 5.025, 9.68], [5.322, 9.542, 11.678], [7.524, 7.031, 5.872], [6.413, 5.94, 12.068], [2.014, 1.293, 10.783], [2.306, 0.413, 6.498], [4.072, 5.218, 11.679], [7.704, 5.474, 6.21], [7.001, 9.549, 9.054], [0.225, 5.644, 6.003], [2.143, 3.384, 6.268], [7.676, 8.526, 6.434], [5.615, 3.677, 8.049], [6.231, 4.824, 5.804], [2.024, 1.841, 5.764], [5.068, 6.692, 9.787], [8.55, 1.95, 11.008], [0.423, 7.21, 5.547], [0.58, 5.734, 7.597], [1.295, 9.807, 5.832], [1.266, 4.502, 5.439], [0.193, 8.676, 6.272], [5.031, 6.468, 11.383], [7.486, 4.947, 11.325], [8.775, 1.452, 9.505], [8.349, 6.051, 10.527], [9.277, 2.633, 16.875], [5.697, 9.796, 13.218], [2.825, 0.585, 12.028], [8.51, 7.269, 22.296], [5.342, 2.147, 17.814], [6.761, 10.022, 24.069], [5.013, 8.733, 23.69], [1.675, 2.12, 18.983], [1.515, 4.75, 22.106], [6.449, 3.498, 19.871], [3.265, 2.339, 24.128], [7.291, 8.638, 19.805], [-0.161, 3.341, 20.573], [8.08, 5.058, 18.438], [8.517, 3.491, 23.694], [-0.238, 0.906, 22.595], [5.019, 4.741, 22.109], [-0.234, 2.34, 24.123], [3.683, 7.635, 17.405], [8.451, 10.319, 17.844], [0.829, 7.399, 17.282], [8.511, 8.734, 23.688], [8.417, 10.277, 19.801], [3.258, 10.024, 24.064], [6.762, 7.582, 24.116], [5.973, 4.728, 15.885], [2.43, 7.634, 14.692], [3.287, 6.14, 20.46], [3.766, 9.9, 15.545], [6.762, 6.15, 22.59], [9.497, 8.867, 16.977], [6.736, 0.827, 20.396], [3.787, 3.432, 20.051], [5.112, 1.925, 19.768], [2.017, 10.285, 17.831], [1.613, 10.685, 19.753], [3.26, 7.584, 24.116], [3.262, 4.779, 24.062], [4.958, 5.095, 20.059], [2.306, 8.8, 16.55], [-0.242, 10.025, 24.06], [3.261, 6.153, 22.59], [4.047, 8.648, 14.038], [6.723, 6.121, 20.487], [6.767, 2.337, 24.131], [3.263, 0.906, 22.602], [-0.236, 4.78, 24.057], [4.498, 6.069, 16.363], [5.016, 9.992, 22.111], [1.513, 7.272, 22.292], [5.017, 3.488, 23.696], [1.515, 2.02, 22.308], [8.212, 7.396, 17.231], [5.012, 7.266, 22.299], [8.476, 9.432, 15.248], [1.51, 9.996, 22.106], [8.515, 4.745, 22.106], [1.516, 3.491, 23.692], [5.016, 2.017, 22.314], [6.64, 3.829, 17.533], [-0.066, 2.325, 12.838], [8.513, 2.02, 22.31], [6.764, 0.903, 22.603], [9.876, 6.072, 20.271], [-0.011, 6.536, 14.871], [5.213, 7.296, 14.902], [1.512, 8.736, 23.685], [2.926, 4.977, 16.175], [8.622, 3.948, 20.037], [-0.238, 6.155, 22.584], [6.767, 4.778, 24.064], [8.507, 9.995, 22.109], [8.231, 7.005, 19.23], [1.0, 7.091, 19.297], [-0.237, 7.584, 24.112], [7.8, 6.325, 14.612], [1.432, 5.189, 18.59], [0.819, 7.518, 13.278], [-0.472, 1.442, 16.066], [-0.273, 0.503, 20.425], [5.26, 5.427, 18.161], [7.835, 2.912, 16.174], [3.502, 0.707, 20.406], [0.54, 9.505, 15.647], [10.216, 3.953, 16.768], [0.952, 5.345, 16.153], [1.662, 3.797, 19.984], [6.448, 11.09, 15.541], [9.8, 0.049, 14.344], [8.733, 2.558, 18.449], [2.464, 2.057, 16.407], [9.818, 8.41, 19.108], [4.677, 8.628, 19.78], [1.325, 3.772, 14.569], [2.001, 8.652, 19.81]]}, "run_times": ["melt and quench of 2 cells with the learned potential PET-MAD, 64 runs (164 atoms): 1,951 to 5,797 s each on 4 vCPUs (AMD EPYC, Intel Xeon).", "r²SCAN relaxation, 128 runs (164 atoms): 260 to 1,866 s each on 16 vCPUs (AMD EPYC, Intel Xeon).", "HSE06 single point, 4 runs (164 atoms): 632 to 1,075 s each on 16 vCPUs (AMD EPYC, Intel Xeon)."]}